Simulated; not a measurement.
{"formula": "CuAu2ZnAl", "space_group": "P2_1/m", "property": "plasma frequency and Fermi velocity", "method": {"name": "r²SCAN", "program": "The DFT code and BoltzTraP2 26.3.1", "known_error": "In our tests on 28 metals, its plasma frequencies missed the measured ones by 13% in the median and were mostly too high, most of all in the magnets Fe and FeSn, at 1.7 and 2.6 times the measured."}, "notes": ["BoltzTraP2 interpolated the bands from 7684 irreducible k-points. The sums over the Fermi surface are at 300 K, without spin–orbit coupling. The plasma frequency is Drude's, unscreened. All electrons are taken to have one mean free path λ, which isn't calculated. Correlations that make electrons heavier are left out."], "structure": {"cell": {"a": 6.244, "b": 3.865, "c": 6.285, "beta": 90.92}, "sites": [["Cu", "2e", 0.1566, 0.25, 0.0656], ["Au", "2e", 0.5286, 0.25, 0.8058], ["Au", "2e", 0.9772, 0.25, 0.666], ["Zn", "2e", 0.7645, 0.25, 0.1799], ["Al", "2e", 0.3268, 0.25, 0.44]], "relaxed_in": "r²SCAN", "starting_structure": "a calculated one from the Alexandria database"}, "values": {"plasma_frequency_eV": 6.16, "rms_fermi_velocity_1e5_m_per_s": 10.8, "resistivity_times_mean_free_path_1e-16_ohm_m2": 14.5, "lowest_plasma_frequency_eV": 5.04, "highest_plasma_frequency_eV": 6.75, "resistivity_times_mean_free_path_along_best_axis_1e-16_ohm_m2": 11.9, "resistivity_times_mean_free_path_along_worst_axis_1e-16_ohm_m2": 20.7}, "ground_state": {"method": "r²SCAN", "program": "dft", "energy_above_hull_meV_per_atom": 31, "magnetic_order": "none"}, "notes_on_the_results": {"notes": ["The plasma frequency is 6.75 eV at 4° from the normal to the bc plane, 6.55 along b and 5.04 at 4° from c, with a root mean square of 6.16. On their own k-mesh, these sums have 0.19 states per eV and atom at the Fermi level.", "The resistivity times λ is 11.9 × 10⁻¹⁶ Ω m² at 3° from the normal to the bc plane, 13.3 along b and 20.7 at 3° from c, with a harmonic mean of 14.5."]}, "run_times": {"this_property": ["r²SCAN single point with band energies, 17 runs (10 atoms, 294 k-points): from 12 s (bands at 320 k-points) to 26 s (bands at 1,098 k-points) on 16 vCPUs (AMD EPYC), summing to 5.8 min.", "BoltzTraP2, band interpolation and Boltzmann transport, 4 runs (10 atoms, 5 bands): from 9 s (396 irreducible k-points) to 46 s (2,712 irreducible k-points) on 4 vCPUs (Intel Xeon), summing to 81 s.", "BoltzTraP2, band interpolation and Boltzmann transport (10 atoms, 5 bands, 7,684 irreducible k-points): 3.2 min on 32 vCPUs (Intel Xeon).", "Together these used 3.3 vCPU-hours."]}}